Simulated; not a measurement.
{"material": "amorphous Hf₆₅Mg₁₈Al₁₇ oxide", "nominal_atomic_percent": {"Al": 6.22, "Hf": 23.77, "Mg": 6.58, "O": 63.44}, "how_its_cells_were_made": "The learned potential PET-MAD-S 1.6 cooled 6 melts of about 98 atoms (starting temperature 4100 to 4500 K) at 90 to 99 K/ps, with its pressure corrected to DFT's, to 45% of their starting temperature, and then to 300 K in a few ps. VASP, in r²SCAN+rVV10 without spin, then relaxed each glass's atoms and volume at 0 K. Springs kept the hot anions from pairing. So fast a quench leaves more disorder than a real glass has, and the composition may really crystallise or unmix.", "cells": 6, "density": {"method": "The volume that VASP's r²SCAN+rVV10 gave after the learned potential's quench.", "known_error": "It was 4% from the measured density (root mean square) in 45 oxide glasses and dense films.", "g_per_cm3": 7.85}, "thermal_conductivity": {"method": "Calculated by the harmonic theory of Allen and Feldman, in r²SCAN+rVV10 without spin, by our plane-wave PAW DFT code. That relaxed each cell's atoms again at its volume, to 0.003 eV/Å, and found its force constants by perturbation theory, at 500 eV and Γ. They were interpolated to 4×4×4 wavevectors, with the long-ranged forces of the Born charges. A mode's diffusivity sums its couplings to the others by the heat flux, and we gave that sum's delta function a Gaussian's standard deviation of 1.2 to 1.3 meV, which is four spacings of the lower half of the modes. The modes have Bose–Einstein statistics, and the structure is frozen at every temperature. Anharmonicity, the long free paths of sound waves, any electrons' heat and a film's interfaces are left out.", "known_error": "It usually reads low, and it failed its check on films. For about 55 bulk oxide glasses at room temperature, it gave a median 0.8 of the measured value, and 0.65 to 1.1 for eight in ten. About a quarter of those were measured as diffusivities, which we multiplied by our own heat capacities. For 19 oxide and nitride films the median was 0.8 too, but that range was 0.5 to 1.6, and it predicted the changes between one laboratory's films no better than assuming none. In–Zn and In–Ga–Zn oxides read 0.45 to 0.75, and no oxide of Hf or Zr could be checked. Other temperatures are nearly unchecked, and the cold values can be much lower still, as Si₃N₄'s was at 100 K.", "numerical_tests": "In tests on three to fourteen oxide cells each, other k-points, a higher cutoff or HSE06 moved the value at 300 K by under 2%. Twice the atoms moved Al₂O₃'s by 2%, and SiO₂'s by −1 ± 8%. VASP's force constants, with our own sum, agreed within 3% in two cells.", "at_300_k_w_per_m_k": 0.836, "its_standard_error_over_the_cells": 0.01, "by_cell_at_300_k_w_per_m_k": {"1": 0.829, "2": 0.823, "3": 0.854, "4": 0.862, "5": 0.855, "6": 0.796}, "thermal_diffusivity_at_300_k_mm2_per_s": 0.324, "by_temperature_w_per_m_k": {"100 K": 0.379, "150 K": 0.543, "200 K": 0.672, "250 K": 0.768, "300 K": 0.836, "400 K": 0.923, "500 K": 0.972, "600 K": 1.0}}, "minimum_thermal_conductivity": {"method": "Cahill and Pohl's formula, for comparison, with the speeds of sound from Voigt's averages of VASP's r²SCAN+rVV10 elastic constants. For those a learned potential proposed how the ions follow a strain.", "known_error": "For about 75 oxides and nitrides, the value at 300 K was a median 1.0 times the measured one, and 0.7 to 1.6 for eight in ten. Such cells' Young's moduli average about a fifth under the measured ones, so the speeds are probably a tenth low.", "longitudinal_and_transverse_speeds_km_per_s": [5.12, 2.7], "at_300_k_w_per_m_k": 1.0, "at_high_temperature_w_per_m_k": 1.1}, "thermodynamics": {"method": "Our harmonic sums over the same r²SCAN+rVV10 modes of our DFT code, at constant volume.", "known_error": "They weren't checked against measurements. They leave out anharmonicity, expansion, the glass transition and the configurational entropy.", "heat_capacity_j_per_g_k": {"100 K": 0.128, "150 K": 0.197, "200 K": 0.254, "250 K": 0.297, "300 K": 0.329, "400 K": 0.37, "500 K": 0.394, "600 K": 0.408}, "vibrational_entropy_at_300_k_j_per_k_and_mole_of_atoms": 18.7, "zero_point_energy_mev_per_atom": 71.7}, "vibrations": {"method": "Our sums over the same harmonic r²SCAN+rVV10 modes and Allen–Feldman diffusivities of our DFT code, with the cells pooled. A participation ratio is 1 where all atoms share a mode's energy equally.", "known_error": "They weren't checked against measurements. In four cells of various glasses, VASP's wavenumbers agreed within about 5 cm⁻¹ (root mean square). So small a cell describes the lowest band poorly, and overstates a localised mode's participation ratio.", "columns": ["per cent of the modes", "their mean diffusivity in mm²/s", "per cent of the conductivity at 300 K", "their mean participation ratio at Γ", "per cent of the infrared intensity at Γ, by the Born charges of every cell"], "by_wavenumber_per_cm": {"0 to 50": [1.4, 0.935, 5.5, 0.15, 0.1], "50 to 100": [6.9, 0.462, 13.2, 0.2, 0.7], "100 to 150": [8.8, 0.353, 12.6, 0.22, 1.2], "150 to 200": [7.9, 0.311, 9.7, 0.3, 2.9], "200 to 250": [7.5, 0.28, 8.0, 0.36, 6.6], "250 to 300": [7.0, 0.286, 7.3, 0.36, 8.9], "300 to 350": [7.4, 0.303, 7.7, 0.38, 11.8], "350 to 400": [7.4, 0.315, 7.5, 0.37, 12.2], "400 to 450": [7.3, 0.311, 6.8, 0.37, 10.3], "450 to 500": [7.1, 0.3, 5.9, 0.36, 11.5], "500 to 550": [6.7, 0.287, 4.9, 0.33, 11.3], "550 to 600": [6.0, 0.26, 3.6, 0.31, 6.6], "600 to 650": [4.7, 0.263, 2.6, 0.28, 5.0], "650 to 700": [3.9, 0.265, 1.9, 0.25, 3.6], "700 to 750": [3.9, 0.227, 1.5, 0.23, 2.3], "750 to 800": [3.2, 0.208, 1.0, 0.19, 2.4], "800 to 850": [1.8, 0.136, 0.3, 0.1, 1.1], "850 to 900": [0.7, 0.049, 0.0, 0.04, 0.8], "900 to 950": [0.3, 0.052, 0.0, 0.03, 0.6], "950 to 1000": [0.1, 0.005, 0.0, 0.04, 0.1]}}, "dielectric_response": {"method": "Perturbation theory in r²SCAN+rVV10 by our DFT code, on a shifted 2×2×2 mesh, with the ions' part from the harmonic modes at Γ. One soft mode can dominate that part in a cell, so these are medians over every cell.", "known_error": "These weren't themselves checked against measurements. In 356 oxide cells both constants were a median 2% above those of a method in VASP, whose static constant erred by about 25% against measured oxides. That one was 1.6 to 1.8 times too high for five of nine films with much La or Zr, and only 0.4 to 0.6 of the four highest measured constants, those of Nb₂O₅, SrTa₂O₆, LaLuO₃ and a bismuth borate.", "electronic_dielectric_constant": 3.96, "static_dielectric_constant": 16.4, "mean_born_charges_e": {"Al": 2.95, "Hf": 4.82, "Mg": 2.18, "O": -2.32}}, "run_times": ["r²SCAN+rVV10 relaxation, perturbation theory with a field and Allen–Feldman sums in our DFT code, 6 runs (96 to 101 atoms): 565 to 757 s each on 16 vCPUs (AMD EPYC)."]}